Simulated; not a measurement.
{"formula": "ScInO3", "space_group": "R-3", "property": "quasiparticle band gap", "method": {"name": "G₀W₀ from r²SCAN, without phonons or spin–orbit coupling, but for the values that name the coupling", "program": "dft", "known_error": "In our tests on 25 oxides such as SnO₂, CaO and LaAlO₃, G₀W₀ from r²SCAN missed 12 measured band gaps by 0.4 eV on average, either way, and lay 0.3 above 13 edges of absorption."}, "notes": ["For the gap with spin–orbit coupling, each band edge is moved as the coupling moves it in r²SCAN.", "Excitons absorb light below this gap: by some tens of meV in a covalent semiconductor, by up to several tenths of an eV in an oxide, and by 1 to 4 eV where molecular ions or separate groups, such as NO₂⁻ or VO₄³⁻, hold them.", "The DFT code gives the quasiparticle levels, and our own scripts extrapolate them in plane waves and k-points and interpolate them onto a denser mesh of k-points.", "Coordinates of k are in the reciprocal axes of the conventional cell."], "structure": {"cell": {"a": 5.418, "c": 14.408}, "sites": [["Sc", "6c", 0, 0, 0.1455], ["In", "6c", 0, 0, 0.3579], ["O", "18f", 0.0082, 0.3029, 0.7519]], "relaxed_in": "r²SCAN", "starting_structure": "a calculated one from the Open Quantum Materials Database"}, "values": {"band_gap_eV": 5.27, "gap_type": "indirect", "valence_top_at": "near k = (0.46, −0.36, 0.09)", "conduction_bottom_at": "Γ", "least_direct_gap_eV": 5.48, "least_direct_gap_at": "Γ", "numerical_error_eV": 0.07, "quasiparticle_weight_at_valence_top": 0.77, "quasiparticle_weight_at_conduction_bottom": 0.83, "gap_between_the_same_states_in_r²SCAN_eV": 3.9, "gap_between_the_same_states_with_bare_exchange_eV": 12.9, "band_gap_with_spin_orbit_eV": 5.27, "least_direct_gap_with_spin_orbit_eV": 5.47}, "ground_state": {"method": "r²SCAN", "program": "dft", "energy_above_hull_meV_per_atom": 37, "band_gap_eV": 3.9, "magnetic_order": "none"}, "notes_on_the_results": {"notes": ["On 64 k-points, with the screening and the empty bands cut off at 100 eV, G₀W₀'s gap is an unconverged 4.92 eV. Extrapolating the mesh, from 27 and 64 points, changes that by −0.01 eV. Extrapolating the basis, by runs with harder PAW files and cutoffs of up to 260 eV on a coarser mesh, and by a remainder that is fitted to higher cutoffs in small cells, changes it by +0.35 eV. An edge lies between the mesh's points, where the correction is interpolated. The numerical error is about ±0.07 eV, mostly from the basis.", "Spin–orbit coupling changes r²SCAN's gap by under 0.02 eV."]}, "run_times": {"this_property": ["G₀W₀@r²SCAN quasiparticle energies with their ground state, 5 runs (10 atoms): from 6 s (4 k-points, 319 bands, 100 eV screening cutoff) to 18 s (4 k-points, 1,212 bands, 260 eV screening cutoff) on 4 vCPUs (Intel Xeon), summing to 56 s.", "G₀W₀@r²SCAN quasiparticle energies with their ground state (10 atoms, 4×4×4 k-mesh, 319 bands, 100 eV screening cutoff): 11 s on 16 vCPUs (AMD EPYC).", "r²SCAN single point with band energies, 2 runs (10 atoms, 98 k-points): 4 s (bands at 3 k-points) and 6 s (bands at 13 k-points) on 4 vCPUs (Intel Xeon 6975P-C).", "r²SCAN+SOC single point with band energies (10 atoms, 98 k-points, with a search for the band edges over many further k-points): 8 s on 16 vCPUs (AMD EPYC).", "Together these used 9.5 vCPU-minutes."]}}